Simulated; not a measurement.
{"material": "amorphous Ge₄₇Te₅₃", "family": "infrared chalcogenide glasses", "design": {"base": "Te", "second": "Ge", "second_percent": 47, "third": null, "third_percent": 0, "fourth": null, "fourth_percent": 0}, "nominal_atomic_percent": {"Ge": 47.0, "Te": 53.0}, "method": "One cell of this glass, which learned potentials quenched from the melt and DFT then relaxed. One cell's values scatter about the glass's. The melts were cooled under a load, which was chosen to bring six trial glasses near their measured densities. So fast a quench leaves more disorder than a real glass has, and the composition may really crystallise or unmix. VASP then calculated the cells in r²SCAN+rVV10 at one k-point, without spin. A cell counts as relaxed if no force is over 0.15 eV/Å. A learned potential proposes how the ions follow a strain or a field, and directions in which it slides are pinned. That can leave one cell's modulus a fifth too high. The moduli are Voigt's averages, an upper bound. Neighbours are counted within 0.4 Å of the sum of their covalent radii but not across four-membered rings, and their means are over the atoms. The mean bond length averages each kind of bond's median. The formation energy is from the elements' crystals and molecules, whose runs had their own cutoff and k-meshes, with no correction. The electrons' responses are plain r²SCAN's. The spectrum is of independent electrons on a finer mesh, with the empty bands raised by HSE06's shift. Tauc's line is fitted where α is 100,000 to 400,000 per cm. The index is at 1550 nm, from that spectrum alone. The index leaves out the defects' absorption, below the Tauc gap or under 0.25 eV in r²SCAN. A nearly gapless cell's index can be a fifth from the others'.", "check_against_measurements": {"summary": "Against measurements on chalcogenide films and glasses, this method's mean error, and its root-mean-square error in a change, were: density 3% low and 4% (32 cases, and 1 with no value); Young's modulus 14% low and 20% (32 cases); index 7% high and 11% (18 cases); dielectric constant κ 4% high and 24% (8 cases, and 2 with no value); Tauc gap 22% low and 29% (27 cases). Over amorphous materials of all sorts, they were 1% high and 2% for 50 bond lengths, and 1% high and 13% for 53 coordination numbers. Between like materials the Tauc gap did no better than predicting no change. There were too few cases to judge dielectric constant κ. No formation energy or thermal conductivity was compared.", "properties": {"density": {"bar": "met", "least_change_taken_as_resolved": "10%"}, "Young's modulus": {"bar": "missed, with an error in a change of 20%, against a bar of 13% and 44% for predicting no change", "least_change_taken_as_resolved": "22%"}, "refractive index": {"bar": "missed, with an error in a change of 11%, against a bar of 3.5% and 22% for predicting no change", "least_change_taken_as_resolved": "13%"}, "mean bond length": {"bar": "missed, with an error in a change of 2.7% among films, against a bar of 2% and 22% for predicting no change", "least_change_taken_as_resolved": "4%"}, "mean coordination number": {"bar": "missed, with an error in a change of 13% (15% among films), against a bar of 10% and 69% for predicting no change", "least_change_taken_as_resolved": "17%"}}, "failed": {"Tauc gap, between like materials": "an error in a change of 29%, against a bar of 9% and 24% for predicting no change"}}, "atoms_in_the_cell": {"Ge": 47, "Te": 53}, "density_g_per_cm3": 5.484, "youngs_modulus_gpa": 26.533, "mean_coordination": 2.86, "mean_bond_length_angstrom": 2.709, "formation_energy_ev_per_atom": 0.06, "refractive_index": 4.556, "tauc_gap_ev": 0.54, "bulk_modulus_gpa": 22.328, "shear_modulus_gpa": 10.19, "hse06_gap_between_levels_at_gamma_ev": 0.473, "failures": ["It gave no response to a field. Its gap in r²SCAN is under 0.25 eV, which is too narrow for a finite field."], "structure_from_the_learned_potential": {"cubic_cell_side_angstrom": 14.509, "positions_angstrom": {"Ge": [[8.366, 0.206, 11.068], [6.173, 7.674, 12.19], [5.04, 8.132, 7.642], [1.006, 6.31, 11.71], [4.662, 1.735, 7.623], [12.187, 12.395, 8.205], [11.744, 0.165, 4.666], [4.123, 14.174, 8.988], [14.324, 6.789, 7.85], [10.558, 13.047, 12.191], [10.73, 11.563, 1.585], [0.536, 10.557, 1.164], [4.595, 13.275, 4.127], [3.716, 6.388, 1.997], [2.595, 12.617, 12.722], [5.778, 11.264, 10.244], [4.679, 2.463, 1.603], [6.474, 13.613, 0.151], [4.404, 5.216, 9.78], [13.537, 9.489, 4.225], [10.156, 3.601, 10.082], [6.198, 9.455, 4.037], [10.047, 1.759, 0.199], [5.075, 2.289, 11.676], [6.779, 4.913, 3.309], [10.8, 3.94, 3.144], [4.006, 13.912, 14.355], [2.633, 7.9, 5.959], [1.219, 4.142, 0.246], [8.915, 12.524, 6.687], [1.51, 11.484, 8.929], [12.103, 6.724, 9.665], [0.454, 1.155, 7.261], [9.05, 5.492, 3.973], [8.218, 10.549, 2.776], [11.995, 12.436, 3.555], [9.8, 8.269, 5.935], [11.391, 4.207, 6.084], [11.671, 6.106, 13.776], [7.145, 9.932, 0.59], [8.256, 1.975, 5.903], [4.161, 8.663, 13.189], [0.282, 5.561, 4.371], [9.504, 9.809, 10.522], [13.367, 3.964, 2.799], [13.745, 11.331, 11.437], [12.711, 3.883, 13.184]], "Te": [[9.6, 7.833, 3.093], [12.634, 6.66, 5.663], [1.497, 7.791, 3.462], [4.515, 9.791, 0.959], [9.77, 5.979, 10.981], [6.005, 2.779, 4.507], [9.818, 4.483, 0.693], [0.584, 9.308, 7.022], [12.731, 13.726, 10.633], [7.424, 1.425, 13.897], [2.301, 6.979, 13.928], [6.721, 8.655, 9.836], [13.464, 7.841, 11.772], [1.914, 14.04, 10.541], [9.039, 5.504, 6.6], [11.193, 9.065, 8.616], [5.965, 4.86, 0.842], [3.18, 10.347, 11.471], [7.263, 9.488, 6.479], [2.562, 3.946, 2.703], [7.024, 13.145, 2.672], [4.208, 11.765, 7.924], [12.26, 3.473, 8.515], [5.631, 5.521, 7.571], [6.817, 14.238, 6.364], [0.126, 11.973, 3.464], [1.743, 5.23, 6.573], [8.593, 12.224, 9.408], [13.667, 2.249, 0.589], [11.612, 13.596, 0.131], [0.331, 3.8, 11.595], [13.772, 6.085, 1.091], [0.153, 12.577, 13.792], [13.931, 1.533, 4.688], [11.386, 10.797, 5.477], [0.107, 12.945, 7.058], [9.779, 1.475, 3.385], [5.285, 6.874, 4.276], [7.532, 11.725, 13.217], [8.153, 7.883, 13.835], [11.339, 10.474, 12.475], [3.28, 1.849, 13.659], [5.635, 14.171, 11.164], [8.037, 2.339, 9.284], [12.542, 9.547, 1.402], [2.615, 7.128, 9.804], [3.828, 10.589, 4.357], [11.094, 2.093, 12.071], [5.904, 5.114, 11.93], [10.792, 0.052, 7.117], [3.162, 2.92, 9.744], [2.776, 1.059, 5.873], [2.843, 14.039, 2.122]]}}, "structure_relaxed_by_dft": {"cubic_cell_side_angstrom": 14.551, "positions_angstrom": {"Ge": [[8.652, 0.108, 10.523], [6.185, 7.671, 12.225], [5.029, 8.216, 7.705], [1.025, 6.338, 11.848], [4.727, 1.721, 7.702], [12.26, 12.48, 8.283], [11.819, 0.135, 4.514], [4.281, 14.17, 9.108], [14.307, 6.876, 7.835], [10.533, 13.21, 12.161], [10.691, 11.489, 1.503], [0.499, 10.574, 1.051], [4.568, 13.179, 4.251], [3.751, 6.359, 2.079], [2.63, 12.559, 12.841], [5.654, 11.179, 10.449], [4.659, 2.409, 1.626], [6.573, 13.65, 0.214], [4.419, 5.169, 9.854], [13.621, 9.523, 4.117], [10.099, 3.735, 10.004], [6.253, 9.383, 4.045], [10.022, 1.776, 0.282], [5.162, 2.293, 11.782], [6.796, 4.829, 3.334], [10.767, 3.958, 3.125], [4.08, 13.842, 14.472], [2.661, 7.993, 5.926], [1.097, 4.181, 0.312], [8.928, 12.558, 6.572], [1.548, 11.512, 8.924], [12.252, 6.693, 9.824], [0.517, 1.305, 7.104], [9.042, 5.557, 3.952], [8.311, 10.65, 2.863], [11.951, 12.388, 3.492], [9.869, 8.331, 5.914], [11.308, 4.258, 6.069], [11.634, 6.182, 13.75], [7.248, 10.055, 0.637], [8.382, 2.067, 6.152], [4.181, 8.648, 13.292], [0.178, 5.503, 4.452], [9.705, 9.68, 10.51], [13.292, 4.064, 2.757], [13.865, 11.545, 11.291], [12.63, 3.917, 13.121]], "Te": [[9.625, 7.903, 3.099], [12.602, 6.696, 5.648], [1.436, 7.675, 3.477], [4.599, 9.929, 0.927], [9.817, 6.104, 11.11], [6.162, 2.688, 4.586], [9.776, 4.569, 0.691], [0.603, 9.396, 6.984], [12.787, 13.967, 10.648], [7.323, 1.552, 14.373], [2.288, 7.004, 14.093], [6.764, 8.719, 9.861], [13.544, 7.916, 11.947], [2.078, 14.038, 10.692], [8.992, 5.554, 6.589], [11.425, 8.987, 8.617], [5.929, 4.825, 0.895], [3.026, 10.253, 11.573], [7.291, 9.463, 6.506], [2.51, 3.954, 2.697], [6.982, 13.158, 2.767], [4.323, 11.726, 8.055], [12.238, 3.596, 8.496], [5.459, 5.548, 7.541], [6.87, 14.351, 6.468], [0.063, 12.035, 3.329], [1.522, 5.12, 6.681], [8.613, 12.129, 9.281], [13.499, 2.301, 0.597], [11.453, 13.669, 0.143], [0.294, 3.825, 11.652], [13.716, 6.152, 1.11], [0.126, 12.647, 13.752], [14.048, 1.477, 4.472], [11.532, 10.796, 5.519], [0.161, 13.073, 7.114], [9.844, 1.448, 3.253], [5.335, 6.816, 4.366], [7.7, 11.808, 13.298], [8.096, 7.886, 13.979], [11.476, 10.669, 12.359], [3.317, 1.757, 13.733], [5.956, 14.298, 11.224], [7.916, 2.569, 9.044], [12.563, 9.524, 1.313], [2.623, 7.067, 9.894], [3.832, 10.421, 4.518], [10.902, 2.184, 12.018], [6.035, 5.082, 11.948], [10.886, 0.014, 7.008], [3.202, 2.854, 9.878], [2.882, 1.052, 5.875], [2.936, 14.058, 2.223]]}}, "run_times": ["melt and quench on a learned NEP in LAMMPS, and an anneal on PET-MAD-S 1.6, 6 runs (100 atoms): 1,084 to 1,390 s each on 4 vCPUs (AMD EPYC, Intel Xeon).", "r²SCAN+rVV10 relaxation in VASP, 6 runs (100 atoms): 621 to 881 s each on 16 vCPUs (AMD EPYC, Intel Xeon).", "r²SCAN response to a field in VASP, with no result, 3 runs: 65 to 154 s each on 16 vCPUs (AMD EPYC, Intel Xeon).", "r²SCAN+rVV10 elastic constants in VASP, 5 runs (100 atoms): 670 to 1,339 s each on 16 vCPUs (AMD EPYC, Intel Xeon).", "HSE06 levels in VASP, 4 runs (100 atoms): 157 to 227 s each on 16 vCPUs (AMD EPYC, Intel Xeon).", "r²SCAN optical spectrum in VASP, 4 runs (100 atoms): 340 to 856 s each on 16 vCPUs (AMD EPYC, Intel Xeon).", "r²SCAN response to a field in VASP (100 atoms): 3,559 s on 16 vCPUs (AMD EPYC).", "r²SCAN+rVV10 force constants in VASP (100 atoms): 841 s on 16 vCPUs (AMD EPYC).", "r²SCAN+rVV10 elastic constants in VASP, with no result: 247 s on 16 vCPUs (Intel Xeon)."]}